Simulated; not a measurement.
{"formula": "Li2In2GeSe6", "space_group": "Cc", "property": "the band gap in LAK, TASK, mTASK or HLE17, semilocal stand-ins for a hybrid", "method": {"name": "a meta-GGA made for gaps, starting from the crystal as relaxed in r²SCAN+rVV10", "program": "VASP 6.6.1", "settings": {"functional": "TASK"}, "run_in": "TASK", "in_general": "Each meta-GGA is self-consistent on the ground state's structure and magnetic order, without spin–orbit coupling. Against measured gaps, our mean signed errors for s–p semiconductors and for insulators over 4.5 eV were: TASK +0.1 and −0.5 eV, mTASK +0.4 and +0.5, LAK −0.2 and −2.4, HLE17 −0.3 and −1.7, and r²SCAN −0.6 and −2.5. All were low for oxides with empty d shells, and TASK averaged −0.7 in oxides and fluorides. VASP gives the levels, and our own scripts find the band edges. Any check in GPAW calls Libxc through a wrapper of our own for LAK and HLE17, and makes some of its PAW files afresh."}, "structure": {"cell": {"a": 12.762, "b": 7.449, "c": 12.694, "beta": 110.04}, "sites": [["Li", "4a", 0, 0.1005, 0], ["Li", "4a", 0.211, 0.2947, 0.6676], ["In", "4a", 0.0234, 0.4068, 0.3142], ["In", "4a", 0.3458, 0.0702, 0.0102], ["Ge", "4a", 0.275, 0.2336, 0.2517], ["Se", "4a", 0.0182, 0.2549, 0.4971], ["Se", "4a", 0.1965, 0.2623, 0.0577], ["Se", "4a", 0.2031, 0.9775, 0.3061], ["Se", "4a", 0.2299, 0.4859, 0.3371], ["Se", "4a", 0.3972, 0.2301, 0.6235], ["Se", "4a", 0.4684, 0.2491, 0.3031]], "relaxed_in": "r²SCAN+rVV10", "starting_structure": "a measured one from the Crystallography Open Database"}, "values": {"band_gap_in_TASK_in_eV": 2.28, "excess_of_the_least_direct_gap_over_the_band_gap_in_TASK_in_eV": 0}, "notes_on_the_results": {"notes": ["Band gap in TASK, by VASP, on the structure that r²SCAN+rVV10 gave: 2.28 eV, direct, at Γ.", "Band gap in r²SCAN+rVV10 itself, by our DFT code in the ground state: 1.63 eV, direct, at Γ."]}, "run_times": {"this_calculation": ["VASP, TASK ground state and band-edge search (22 atoms, 18 k-points): 31 min on 16 vCPUs (AMD EPYC)."]}}